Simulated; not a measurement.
{"formula": "La2Rh4In3", "space_group": "Cmce", "property": "Bader charges", "method": {"name": "r²SCAN, with Bader's analysis of the density", "program": "our DFT code", "known_error": "In our tests on over 100 crystals, our DFT code's and VASP's mean charges of an element differed by 0.01 e in the median, and by about 0.3 e at most, in perchlorates, where our DFT code's match a calculation with all the electrons."}, "notes": ["Sites are numbered by element in the order of the structure's list, and are given only where an element's atoms differ by 0.05 e or more.", "A Bader charge is not an oxidation state: in a salt it's usually smaller, and in an alloy it also counts how the atoms share the space.", "Our own script averages the atoms' charges, and gives any maximum of the density on a bond between two like atoms of a non-metal or metalloid to those atoms.", "Electrons between the atoms, as in an electride, count as an atom's unless the density has a maximum there."], "structure": {"cell": {"a": 6.014, "b": 17.406, "c": 7.084}, "sites": [["La", "8f", 0, 0.1038, 0.4236], ["Rh", "8e", 0.25, 0.422, 0.25], ["Rh", "8f", 0, 0.1646, 0.0297], ["In", "4a", 0, 0, 0], ["In", "8e", 0.25, 0.2647, 0.25]], "relaxed_in": "r²SCAN", "starting_structure": "a calculated one from the Open Quantum Materials Database"}, "values": {"mean_charges_e": {"La": 1.41, "Rh": -0.9, "In": 0.26}, "charges_of_unlike_sites_e": {"Rh1": -0.85, "Rh2": -0.96, "In1": 0.17, "In2": 0.31}, "mean_basin_volumes_Å3": {"La": 21.5, "Rh": 21.0, "In": 19.4}}, "ground_state": {"method": "r²SCAN", "program": "our DFT code", "energy_above_hull_meV_per_atom": 0, "magnetic_order": "none"}, "run_times": {"this_property": ["Our DFT code, r²SCAN single point with Bader charges (18 atoms, 240 k-points): 18 s on 16 vCPUs (AMD EPYC)."]}}